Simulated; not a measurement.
{"formula": "Sc2ZrTe4", "space_group": "C2/m", "property": "Bader charges", "method": {"name": "r²SCAN+rVV10, with Bader's analysis of the density", "program": "our DFT code", "known_error": "In our tests on over 100 crystals, our DFT code's and VASP's mean charges of an element differed by 0.01 e in the median, and by about 0.3 e at most, in perchlorates, where our DFT code's match a calculation with all the electrons."}, "notes": ["A Bader charge is not an oxidation state: in a salt it's usually smaller, and in an alloy it also counts how the atoms share the space.", "Our own script averages the atoms' charges, and gives any maximum of the density on a bond between two like atoms of a non-metal or metalloid to those atoms.", "Electrons between the atoms, as in an electride, count as an atom's unless the density has a maximum there.", "The values leave out spin–orbit coupling."], "values": {"mean_charges_e": {"Sc": 1.6, "Zr": 1.46, "Te": -1.16}, "mean_basin_volumes_Å3": {"Sc": 12.0, "Zr": 16.5, "Te": 39.2}}, "structure": {"cell": {"a": 15.035, "b": 4.109, "c": 7.269, "beta": 118.51}, "sites": [["Sc", "4i", 0.248, 0, 0.2263], ["Zr", "2a", 0, 0, 0], ["Te", "4i", 0.1177, 0, 0.7788], ["Te", "4i", 0.3733, 0, 0.6983]], "relaxed_in": "r²SCAN+rVV10", "starting_structure": "a calculated one from the Alexandria database"}, "ground_state": {"method": "r²SCAN+rVV10", "program": "our DFT code", "energy_above_hull_meV_per_atom": 30, "magnetic_order": "none"}, "run_times": {"this_property": ["Our DFT code, r²SCAN+rVV10 single point with Bader charges (7 atoms, 480 k-points): 9 s on 16 vCPUs (AMD EPYC)."]}}